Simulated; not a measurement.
{"formula": "MnPd3Zn12", "space_group": "P4/mmm", "property": "orbital make-up of the electronic states", "method": {"name": "r²SCAN, with Löwdin's projections of the states", "program": "our DFT code", "known_error": "In our tests on 61 crystals, our DFT code and VASP agreed within 0.05 eV on a centre and 1 point on a share nine times in ten, but another choice of orbitals often changes a share by 10 to 60% of itself, and typically moves a centre by 0.1 eV, or by 0.3 for an early metal's d and 0.7 for a metal's p."}, "notes": ["Our DFT code projects the states on free atoms' orbitals, made orthogonal by Löwdin's method, and our own script averages over energy, so counts and shares are approximate.", "A shell's centre is the mean energy of the middle 80% of its filled states, over all its element's atoms, and its marks are the means around their 10% and 90% points. Its count includes its share of the bonds, so a formally empty shell has one too.", "In our tests against measurement (in arXiv:1505.05245 and arXiv:2007.11150), r²SCAN put the d states of Zn and Cd 1.6 to 3.2 eV too high.", "Energies are from the Fermi level, and states are counted down to −12 eV, or −17 for Zn 3d. A shell may have gaps between its marks, so its centre is a mean and needn't be a level. Weight in a distant band can pull a mark far out, and the centre too.", "Densities of states are of both spins, and are converged to about 5%, except beside narrow peaks and in dips. Those at the Fermi level are averaged over about 0.1 eV, so beside a steep edge they take in its tail.", "The remaining notes are on the crystal's structure and ground state.", "r²SCAN can give a metal moments that are too large, or that the real one lacks, and can choose the wrong order."], "caution": "Some of these results are doubtful; see the notes after them.", "structure": {"cell": {"a": 3.819, "c": 15.213}, "sites": [["Mn", "1a", 0, 0, 0], ["Pd", "1b", 0, 0, 0.5], ["Pd", "2g", 0, 0, 0.2473], ["Zn", "1c", 0.5, 0.5, 0], ["Zn", "1d", 0.5, 0.5, 0.5], ["Zn", "2h", 0.5, 0.5, 0.2521], ["Zn", "4i", 0, 0.5, 0.1241], ["Zn", "4i", 0, 0.5, 0.3748]], "relaxed_in": "r²SCAN", "starting_structure": "a calculated one from the Alexandria database"}, "values": {"filled_shells": {"Mn 3d": {"electrons_per_atom": 5.9, "centre_eV": -2.81, "lower_mark_eV": -4.4, "upper_mark_eV": -0.8}, "Pd 4d": {"electrons_per_atom": 9.6, "centre_eV": -3.58, "lower_mark_eV": -5.6, "upper_mark_eV": -2.2}, "Zn 3d": {"electrons_per_atom": 10.0, "centre_eV": -7.78, "lower_mark_eV": -8.4, "upper_mark_eV": -7.2}}, "states_at_the_fermi_level_per_eV_per_atom": 0.31, "mean_states_per_eV_per_atom_in_ranges_from_the_fermi_level": {"−1.5 to 0 eV": 0.34, "−0.3 to 0 eV": 0.33, "0 to 0.3 eV": 0.29, "0 to 1.5 eV": 0.27}, "shares_at_the_fermi_level_percent": {"Mn 3d": 17, "Pd 4d": 9, "Zn 3d": 2, "the rest": 72}, "states_at_the_fermi_level_per_eV_per_atom_of_its_element": {"Mn 3d": 0.85, "Pd 4d": 0.15, "Zn 3d": 0.007}}, "ground_state": {"method": "r²SCAN", "program": "our DFT code", "energy_above_hull_meV_per_atom": 20, "magnetic_order": "ferromagnetic"}, "notes_on_the_results": {"notes": ["Within 1.5 eV of the Fermi level the density of states, per eV and atom and averaged over about 0.1 eV, is highest (0.38) at −0.40 eV. Within 1.5 eV of the Fermi level it is lowest (0.21) at +1.30 eV.", "The rest of the states lies in shells that aren't named, such as most elements' outer s, or in no orbital, as between the atoms. At the Fermi level it is so large that the named shells are a poor description. Most metals' empty p shells aren't projected on, so their neighbours' counts and shares take in part of that weight."]}, "run_times": {"this_property": ["Our DFT code, r²SCAN single point with density of states, 2 runs (16 atoms, 1,445-point k-mesh for the density of states, spin-polarised): 80 s (243 k-points) and 2.0 min (784 k-points) on 16 vCPUs (AMD EPYC)."]}}